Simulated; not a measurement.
{"formula": "Tb3CuSnS7", "space_group": "P6_3", "property": "point defect", "of": {"defect": "F on S's site", "site": ["S", "6c", 0.1152, 0.2604, 0.5802]}, "method": {"name": "HSE06 supercell at one k-point, with the atoms held where r²SCAN left them after a search in PBEsol, and corrected for its size", "program": "VASP 6.6.1, with our DFT code for the band gap and the permittivities, and pydefect 0.10.1 for the correction"}, "notes": ["Charges from +1 to −1 were calculated, in a supercell of 48 atoms whose images lie 9.8 Å apart. There, at one mean-value k-point, away from Γ, VASP relaxed twelve defect structures with PBEsol, and then, with r²SCAN, the best at each charge that the defect held. A relaxation stops, often at its first step in the second functional, once it is predicted to gain under 4 meV more in the first or 8 meV in the second, and that gain is counted. One that runs out of steps may have up to 50 meV left. The size correction (after Kumagai and Oba) uses a static permittivity of 14.5 to 15.6 by axis. Of three sites it is on the one that is lowest at a charge of +1, by 0.19 and 0.77 eV in PBEsol. Its other charges were started only there, and on another site its levels may differ.", "Only the nearest neighbours are listed, so longer bonds may be left out.", "The remaining notes are on the crystal's structure and ground state.", "Tb is calculated as trivalent, with its 4f electrons held in the core, so their moment and levels are left out. Its PAW file is pslibrary's, regenerated with an added f projector that was set by agreement with VASP.", "r²SCAN puts Cu's and Ag's filled d levels too high, so such a compound's gap is typically 0.6 to 1.1 eV too narrow, and can close.", "The ground state's values with spin–orbit coupling are our DFT code's without it, plus the changes that VASP finds in r²SCAN, since our DFT code can't add it with our PAW files that hold 4f electrons in the core."], "caution": "Some of these results are doubtful; see the notes after them.", "values": {"host_band_gap_eV": 2.56, "stable_charges": [1, -1], "transition_levels": [{"charges": "+1/-1", "above_valence_band_eV": 2.0, "below_conduction_band_eV": 0.56}]}, "structure": {"cell": {"a": 9.756, "c": 6.251}, "sites": [["Tb", "6c", 0.1522, 0.3601, 0], ["Cu", "2a", 0, 0, 0.1122], ["Sn", "2b", "1/3", "2/3", 0.4342], ["S", "2b", "1/3", "2/3", 0.815], ["S", "6c", 0.0829, 0.5615, 0.2555], ["S", "6c", 0.1152, 0.2604, 0.5802]], "relaxed_in": "r²SCAN", "starting_structure": "a calculated one from the Materials Project"}, "ground_state": {"method": "r²SCAN", "program": "our DFT code", "energy_above_hull_meV_per_atom": 1, "magnetic_order_without_4f_moments": "none"}, "notes_on_the_results": {"notes": ["VASP then ran HSE06 on four of the defect's structures and on the perfect cell, with the atoms held. Those are the states that were stable in r²SCAN or might become so, and the hybrid hasn't tested any other charge. The valence-band top is the perfect cell's highest level, moved by r²SCAN's step from its k-point to the true top, and the gap of 2.6 eV is HSE06's by our DFT code. These values leave out spin–orbit coupling, which hardly changes the ground state's gap. The 4f electrons of Tb are held in the core, so any band edge, level or trapping that they would bring is left out.", "As the Fermi level rises through the gap, the defect's charge goes from +1 to −1. (+1/−1) lies 2.00 eV above the valence-band top and 0.56 eV below the conduction-band bottom. It takes more than one electron at once (negative U), and there the charge 0 lies 0.14 eV higher.", "Counting from the valence-band top, the study from r²SCAN's energies, in the same gap, has (+1/0) at 1.90 eV; (0/−1) unsettled at 2.10 eV. That study's energy at a charge of 0 isn't plain r²SCAN's, whose self-interaction tends to spread a carrier. The trapped electron's energy is taken from its orbital, as calculated in the same structure without that carrier. Not all of that study's levels are settled.", "At a charge of +1, it has 2 Tb at 2.22 Å, where S had 1 Cu at 2.21 Å and 3 Tb at 2.73 to 2.82 Å (of which 1 Tb is now 3.87 Å away and 1 Cu is now 3.34 Å away), and lies 0.8 Å off the site, and one Cu atom has moved 1.3 Å away from the defect's site. At a charge of −1, it has 2 Tb at 2.21 Å, where S had 1 Cu at 2.21 Å and 3 Tb at 2.73 to 2.82 Å (of which 1 Tb is now 4.01 Å away and 1 Cu is now 3.35 Å away), and lies 0.9 Å off the site, and one Cu atom has moved 1.4 Å away from the defect's site.", "With self-interaction taken out, the study in r²SCAN traps an electron 0.66 eV from the conduction-band bottom, at a charge of 0. Methods can differ by half an eV or more on such a carrier, even on one structure.", "HSE06 often makes so wide a gap too narrow, by a few tenths of an eV or, in the widest, by over 2 eV, so levels may lie further from one edge or both than is given, and one just inside the true gap may be missed."], "on_the_method": {"known_error": "Twenty donors' levels were 0.13 eV from measured ones on average, but the eight deeper than 0.1 eV were 0.3 off and the worst 1.2."}}, "run_times": {"this_property": ["Our DFT code, r²SCAN single point (24 atoms, 36 k-points): 23 s on 4 vCPUs (AMD EPYC).", "Our DFT code, HSE06 single point with band energies (24 atoms, 36 k-points, bands at 1 k-point): 4.8 min on 16 vCPUs (AMD EPYC).", "Our DFT code, r²SCAN single point with band energies (24 atoms, 45 k-points, bands at 4 k-points): 35 s on 4 vCPUs (AMD EPYC).", "Our DFT code, r²SCAN DFPT Γ-point phonons, permittivity and Born charges with their ground state (24 atoms, 45 k-points, 288-point k-mesh for the field's response in a reduced basis): 32 min on 16 vCPUs (AMD EPYC).", "pydefect, finite-size charge corrections, 18 runs: 2 to 4 s each on 4 vCPUs (Intel Xeon), summing to 39 s.", "Its runs, timed or not, include those on the perfect crystal, and the semilocal search for the defect's structures."]}}